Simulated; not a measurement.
{"formula": "Zr2V3Al", "space_group": "R-3m", "property": "plasma frequency and Fermi velocity", "method": {"name": "r²SCAN", "program": "The DFT code and BoltzTraP2 26.3.1", "known_error": "In our tests on 28 metals, its plasma frequencies missed the measured ones by 13% in the median and were mostly too high, most of all in the magnets Fe and FeSn, at 1.7 and 2.6 times the measured."}, "notes": ["BoltzTraP2 interpolated the bands from 694 irreducible k-points. The sums over the Fermi surface are at 300 K, without spin–orbit coupling, averaged over magnetic domains. The plasma frequency is Drude's, unscreened. All electrons are taken to have one mean free path λ, which isn't calculated. Correlations that make electrons heavier are left out.", "These are the figures of the magnetic order that is given, and can change much with that order.", "The remaining notes are on the crystal's structure and ground state.", "r²SCAN can give a metal moments that are too large, or that the real one lacks, and can choose the wrong order."], "caution": "The crystal's structure or ground state is in some doubt; see the notes after the results.", "values": {"plasma_frequency_eV": 1.73, "rms_fermi_velocity_1e5_m_per_s": 1.45, "resistivity_times_mean_free_path_1e-16_ohm_m2": 25.8, "lowest_plasma_frequency_eV": 1.62, "highest_plasma_frequency_eV": 1.94, "resistivity_times_mean_free_path_along_best_axis_1e-16_ohm_m2": 21.2, "resistivity_times_mean_free_path_along_worst_axis_1e-16_ohm_m2": 28.9}, "structure": {"cell": {"a": 5.187, "c": 13.503}, "sites": [["Zr", "6c", 0, 0, 0.3779], ["V", "9d", 0.5, 0, 0.5], ["Al", "3a", 0, 0, 0]], "relaxed_in": "r²SCAN", "starting_structure": "a calculated one from the Alexandria database"}, "ground_state": {"method": "r²SCAN", "program": "dft", "energy_above_hull_meV_per_atom": 64, "magnetic_order": "antiferromagnetic"}, "notes_on_the_results": {"notes": ["The plasma frequency is 1.62 eV in the ab plane and 1.94 along c, with a root mean square of 1.73. On their own k-mesh, these sums have 0.95 states per eV and atom at the Fermi level.", "The resistivity times λ is 28.9 × 10⁻¹⁶ Ω m² in the ab plane and 21.2 along c, with a harmonic mean of 25.8.", "The remaining notes are on the crystal's structure and ground state.", "In its magnetic order, a distortion strains the crystal by up to 1.5% and shifts atoms by up to 0.09 Å, which is averaged out in the structure that is given."]}, "run_times": {"this_property": ["r²SCAN single point with band energies, 5 runs (12 atoms, 512 k-points, spin-polarised): from 45 s (bands at 104 k-points) to 1.8 min (bands at 320 k-points) on 16 vCPUs (AMD EPYC), summing to 5.9 min.", "BoltzTraP2, band interpolation and Boltzmann transport, 3 runs (12 atoms, 18 bands): from 6 s (104 irreducible k-points) to 10 s (694 irreducible k-points) on 4 vCPUs (AMD EPYC), summing to 22 s.", "Together these used 96 vCPU-minutes."]}}